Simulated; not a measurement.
{"formula": "KNaIn2Br8", "space_group": "I-4m2", "property": "Bader charges", "method": {"name": "r²SCAN+rVV10, with Bader's analysis of the density", "program": "our DFT code", "known_error": "In our tests on over 100 crystals, our DFT code's and VASP's mean charges of an element differed by 0.01 e in the median, and by about 0.3 e at most, in perchlorates, where our DFT code's match a calculation with all the electrons."}, "notes": ["A Bader charge is not an oxidation state: in a salt it's usually smaller, and in an alloy it also counts how the atoms share the space.", "Our own script averages the atoms' charges, and gives any maximum of the density on a bond between two like atoms of a non-metal or metalloid to those atoms.", "The remaining notes are on the crystal's structure and ground state.", "The gap of a halide in r²SCAN+rVV10 is typically 25 to 35% too narrow, by our tests."], "structure": {"cell": {"a": 10.168, "c": 8.651}, "sites": [["K", "2a", 0, 0, 0], ["Na", "2c", 0, 0.5, 0.25], ["In", "2b", 0, 0, 0.5], ["In", "2d", 0, 0.5, 0.75], ["Br", "8i", 0.1955, 0, 0.6786], ["Br", "8i", 0.3129, 0, 0.0607]], "relaxed_in": "r²SCAN+rVV10", "starting_structure": "a calculated one from the Alexandria database"}, "values": {"mean_charges_e": {"K": 0.85, "Na": 0.91, "In": 1.47, "Br": -0.59}, "mean_basin_volumes_Å3": {"K": 20.9, "Na": 11.0, "In": 19.2, "Br": 43.6}}, "ground_state": {"method": "r²SCAN+rVV10", "program": "our DFT code", "energy_above_hull_meV_per_atom": 77, "magnetic_order": "none"}, "notes_on_the_results": {"notes": ["The basins leave out 6% of the cell, where the density is under 0.001 electrons per bohr³."]}, "run_times": {"this_property": ["Our DFT code, r²SCAN+rVV10 single point with Bader charges (12 atoms, 5×5×5 k-mesh): 78 s on 4 vCPUs (Intel Xeon)."]}}